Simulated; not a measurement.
{"formula": "MnPtZn", "space_group": "P-62m", "property": "relaxed structure and formation energy", "method": {"name": "r²SCAN", "program": "our DFT code", "known_error": "On magnetic metals in our tests, it missed measured formation enthalpies by 0.08 eV per atom and volumes by 2% on average. Its competing phases and elements may have used any of our builds. Put on one zero, their energies agreed within 0.13 meV per atom in nine of ten, but about one magnetic run in fifty ended in another state."}, "notes": ["A learned potential took the relaxation's first steps, and DFT finished it. No distortion of lower symmetry was looked for, except any that an order of spins or orbitals brings, so the crystal may be unstable against one.", "The values with spin–orbit coupling rest on a further run, with no atom moved and the spins started along c. All the others leave it out. In our tests on six compounds, our DFT code and VASP differed by 0.01 eV per atom on average in the coupling's effect on the formation energy.", "The hull is built from a list of measured and predicted phases of these elements, in the same method. Most of those were relaxed by a learned potential and then loosely by DFT, which in a few left the potential's cell as it was.", "In our tests the cohesive energies of 22 transition metals missed by 0.4 eV per atom on average, and a compound carries its elements' errors in proportion.", "The states at the Fermi level are averaged over about 0.1 eV.", "A label such as Pt1 counts that element's sites, in the structure's order.", "The formation energy is relative to antiferromagnetic δ-Mn (lower in r²SCAN than its usual form), fcc Pt and hcp Zn.", "Our list of phases has no other structure of this formula, so none was compared.", "r²SCAN can give a metal moments that are too large, or that the real one lacks, and can choose the wrong order.", "r²SCAN's large moments on Mn made several metals' volumes over 5% too large in our tests."], "values": {"formation_energy_eV_per_atom": -0.552, "energy_above_hull_meV_per_atom": 29, "cohesive_energy_eV_per_atom": 4.01, "band_gap_eV": 0.0, "states_at_fermi_level_per_eV_per_atom": 0.41, "unenhanced_sommerfeld_coefficient_mJ_per_K2_per_mol_of_atoms": 0.97, "density_g_per_cm3": 11.83, "volume_Å3_per_atom": 14.76, "magnetic_order": "antiferromagnetic", "kind_of_order_is_decided_in_this_method": true, "net_moment_μB_per_formula_unit": 0.0, "formation_energy_with_spin_orbit_eV_per_atom": -0.537, "band_gap_with_spin_orbit_eV": 0.0, "states_at_fermi_level_with_spin_orbit_per_eV_per_atom": 0.42, "dimensions_of_bonding": 3, "is_polar": false, "nearest_neighbours_Å": {"Pt–Zn": 2.6, "Mn–Pt": 2.72}, "neighbours": {"Mn": "5 Pt (4 at 2.72 and 1 at 2.77 Å), 2 Mn at 2.81 Å and 6 Zn (2 at 2.81 and 4 at 2.89 Å)", "Pt1": "6 Zn at 2.60 Å, 3 Mn at 2.77 Å and 2 Pt at 2.81 Å", "Pt2": "3 Zn at 2.61 Å, 6 Mn at 2.72 Å and 2 Pt at 2.81 Å", "Zn": "4 Pt (2 at 2.60 and 2 at 2.61 Å), 2 Zn at 2.81 Å and 6 Mn (2 at 2.81 and 4 at 2.89 Å) [anticuboctahedron]"}, "lowest_mixture_of_other_formulas": [{"formula": "MnPtZn2", "space_group": "Pmmn", "share_of_atoms": 0.667, "formation_energy_eV_per_atom": -0.493, "structure_is_from": "OQMD"}, {"formula": "MnPt", "space_group": "P4/mmm", "share_of_atoms": 0.333, "formation_energy_eV_per_atom": -0.76, "structure_is_from": "the Materials Project"}], "energy_above_that_mixture_meV_per_atom": 29}, "structure": {"cell": {"a": 7.387, "c": 2.811}, "sites": [["Mn", "3f", 0.3747, 0, 0], ["Pt", "1a", 0, 0, 0], ["Pt", "2d", "1/3", "2/3", 0.5], ["Zn", "3g", 0.7047, 0, 0.5]], "relaxed_in": "r²SCAN", "before_relaxation": {"source": "a calculated one from the Alexandria database", "space_group": "P-62m", "cell": {"a": 7.406, "c": 2.842}, "sites": [["Mn", "3f", 0.3725, 0, 0], ["Pt", "1a", 0, 0, 0], ["Pt", "2d", "1/3", "2/3", 0.5], ["Zn", "3g", 0.7022, 0, 0.5]]}}, "run_times": {"relaxation_and_ground_state": ["The learned potential PET-OMat, first guess at the structure, which DFT may not use (9 atoms): 10 s on 4 vCPUs (AMD EPYC).", "Our DFT code, r²SCAN single point, 6 runs (spin-polarised): from 14 s (9 atoms, 72 k-points) to 78 s (9 atoms, 833 k-points) on 4 vCPUs (Intel Xeon), summing to 3.5 min.", "Our DFT code, r²SCAN single point, 6 runs (18 atoms, spin-polarised): from 19 s to 47 s (both of those: 216 k-points, light settings) on 16 vCPUs (Intel Xeon), summing to 3.0 min.", "Our DFT code, r²SCAN relaxation, 4 runs (spin-polarised): from 17 s (9 atoms, 325 k-points, 6 steps) to 52 s (18 atoms, 135 k-points, 5 steps) on 16 vCPUs (Intel Xeon), summing to 2.1 min.", "Our DFT code, r²SCAN single point with band energies (18 atoms, 441 k-points, bands at 96 k-points, spin-polarised): 38 s on 16 vCPUs (Intel Xeon).", "Our DFT code, r²SCAN single point with density of states (18 atoms, 80 k-points, 640-point k-mesh for the density of states, spin-polarised): 19 s on 16 vCPUs (Intel Xeon).", "Our DFT code, r²SCAN+SOC single point with density of states (18 atoms, 80 k-points, 640-point k-mesh for the density of states): 30 s on 16 vCPUs (AMD EPYC).", "Together these used 2.0 vCPU-hours."]}}